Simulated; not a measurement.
{"formula": "K2Hg2(SO3)Cl4", "space_group": "P2_1/m", "property": "infrared spectrum", "method": {"name": "r²SCAN, from the harmonic vibrations at Γ and the Born charges", "program": "dft", "known_error": "In our tests of r²SCAN on 200 measured infrared and Raman lines of 41 crystals, half of the frequencies were within 1.6% and nine in ten within 7%, soft ones worst, but no intensity was compared with a measurement."}, "notes": ["By symmetry, the optical modes are 23Ag + 13Bg, seen in Raman spectra alone; and 12Au + 21Bu, seen in infrared spectra alone.", "Only a few kinds of bond are examined in naming a mode's motion, so it may also stretch others.", "The lines are at their harmonic, transverse frequencies, and a negative one is imaginary. Stability away from Γ wasn't calculated. Intensities are areas, averaged over directions and for a mole of the formula as it's written. A relative one has the largest as 100, and is null where symmetry forbids the line. Brackets give the direction of the field that is absorbed. Only the main shares of the kinetic energy are given.", "The values leave out spin–orbit coupling.", "The remaining notes are on the crystal's structure and ground state.", "The gap in r²SCAN is typically 20 to 30% too narrow, by our tests."], "caution": "Some of these results are doubtful; see the notes after them.", "values": {"infrared_active_lines": 33, "strongest_line_cm-1": 1001, "its_intensity_km_per_mol": 670, "total_intensity_km_per_mol": 3496, "highest_polar_longitudinal_frequency_cm-1": 1195, "lines": [{"frequency_cm-1": -24, "symmetry": "Au (∥ b)", "relative_intensity": 4, "raman_active": false, "kinetic_energy": "O 67%, K 24%", "motion": "turns SO₃ groups"}, {"frequency_cm-1": 21, "symmetry": "Bg", "relative_intensity": null, "raman_active": true, "kinetic_energy": "O 55%, K 24%"}, {"frequency_cm-1": 21, "symmetry": "Au (∥ b)", "relative_intensity": 2, "raman_active": false, "kinetic_energy": "Hg 84%"}, {"frequency_cm-1": 26, "symmetry": "Ag", "relative_intensity": null, "raman_active": true, "kinetic_energy": "Hg 92%"}, {"frequency_cm-1": 35, "symmetry": "Bg", "relative_intensity": null, "raman_active": true, "kinetic_energy": "Hg 91%"}, {"frequency_cm-1": 37, "symmetry": "Bu (⊥ b)", "relative_intensity": 11, "raman_active": false, "kinetic_energy": "Hg 42%, Cl 20%, K 19%"}, {"frequency_cm-1": 40, "symmetry": "Ag", "relative_intensity": null, "raman_active": true, "kinetic_energy": "K 34%, Cl 33%, Hg 32%"}, {"frequency_cm-1": 42, "symmetry": "Ag", "relative_intensity": null, "raman_active": true, "kinetic_energy": "Hg 61%, Cl 19%"}, {"frequency_cm-1": 45, "symmetry": "Au (∥ b)", "relative_intensity": 6, "raman_active": false, "kinetic_energy": "Hg 39%, Cl 37%"}, {"frequency_cm-1": 47, "symmetry": "Bu (⊥ b)", "relative_intensity": 0, "raman_active": false, "kinetic_energy": "Hg 77%"}, {"frequency_cm-1": 48, "symmetry": "Ag", "relative_intensity": null, "raman_active": true, "kinetic_energy": "Hg 82%"}, {"frequency_cm-1": 51, "symmetry": "Bg", "relative_intensity": null, "raman_active": true, "kinetic_energy": "Hg 71%"}, {"frequency_cm-1": 51, "symmetry": "Bu (⊥ b)", "relative_intensity": 7, "raman_active": false, "kinetic_energy": "Cl 42%, Hg 34%, K 17%"}, {"frequency_cm-1": 57, "symmetry": "Bg", "relative_intensity": null, "raman_active": true, "kinetic_energy": "Cl 78%"}, {"frequency_cm-1": 60, "symmetry": "Ag", "relative_intensity": null, "raman_active": true, "kinetic_energy": "Cl 77%"}, {"frequency_cm-1": 61, "symmetry": "Bu (⊥ b)", "relative_intensity": 5, "raman_active": false, "kinetic_energy": "Hg 39%, K 30%, Cl 28%"}, {"frequency_cm-1": 65, "symmetry": "Ag", "relative_intensity": null, "raman_active": true, "kinetic_energy": "Hg 52%, Cl 29%"}, {"frequency_cm-1": 66, "symmetry": "Au (∥ b)", "relative_intensity": 7, "raman_active": false, "kinetic_energy": "Cl 44%, O 22%, K 20%"}, {"frequency_cm-1": 71, "symmetry": "Bu (⊥ b)", "relative_intensity": 10, "raman_active": false, "kinetic_energy": "Cl 45%, K 41%"}, {"frequency_cm-1": 72, "symmetry": "Bg", "relative_intensity": null, "raman_active": true, "kinetic_energy": "O 31%, K 23%, Hg 21%"}, {"frequency_cm-1": 75, "symmetry": "Ag", "relative_intensity": null, "raman_active": true, "kinetic_energy": "Cl 63%, K 29%"}, {"frequency_cm-1": 81, "symmetry": "Bg", "relative_intensity": null, "raman_active": true, "kinetic_energy": "Cl 71%, K 16%"}, {"frequency_cm-1": 86, "symmetry": "Au (∥ b)", "relative_intensity": 2, "raman_active": false, "kinetic_energy": "Cl 61%, K 36%"}, {"frequency_cm-1": 93, "symmetry": "Bu (⊥ b)", "relative_intensity": 0, "raman_active": false, "kinetic_energy": "Cl 57%, K 30%"}, {"frequency_cm-1": 95, "symmetry": "Bu (⊥ b)", "relative_intensity": 5, "raman_active": false, "kinetic_energy": "K 59%, Cl 27%"}, {"frequency_cm-1": 98, "symmetry": "Ag", "relative_intensity": null, "raman_active": true, "kinetic_energy": "K 52%, Cl 48%"}, {"frequency_cm-1": 101, "symmetry": "Ag", "relative_intensity": null, "raman_active": true, "kinetic_energy": "K 54%, Cl 30%"}, {"frequency_cm-1": 106, "symmetry": "Ag", "relative_intensity": null, "raman_active": true, "kinetic_energy": "Cl 74%, K 23%"}, {"frequency_cm-1": 108, "symmetry": "Bu (⊥ b)", "relative_intensity": 2, "raman_active": false, "kinetic_energy": "Cl 83%"}, {"frequency_cm-1": 115, "symmetry": "Au (∥ b)", "relative_intensity": 20, "raman_active": false, "kinetic_energy": "Cl 80%"}, {"frequency_cm-1": 118, "symmetry": "Bu (⊥ b)", "relative_intensity": 13, "raman_active": false, "kinetic_energy": "Cl 52%, K 43%"}, {"frequency_cm-1": 118, "symmetry": "Au (∥ b)", "relative_intensity": 0, "raman_active": false, "kinetic_energy": "Cl 51%, K 36%"}, {"frequency_cm-1": 119, "symmetry": "Bg", "relative_intensity": null, "raman_active": true, "kinetic_energy": "K 60%, Cl 37%"}, {"frequency_cm-1": 120, "symmetry": "Ag", "relative_intensity": null, "raman_active": true, "kinetic_energy": "K 60%, Cl 22%"}, {"frequency_cm-1": 127, "symmetry": "Au (∥ b)", "relative_intensity": 8, "raman_active": false, "kinetic_energy": "O 45%, K 26%, Cl 22%"}, {"frequency_cm-1": 129, "symmetry": "Bu (⊥ b)", "relative_intensity": 7, "raman_active": false, "kinetic_energy": "Cl 65%, K 28%"}, {"frequency_cm-1": 130, "symmetry": "Bg", "relative_intensity": null, "raman_active": true, "kinetic_energy": "O 52%, K 41%"}, {"frequency_cm-1": 132, "symmetry": "Ag", "relative_intensity": null, "raman_active": true, "kinetic_energy": "O 33%, K 26%, Cl 26%"}, {"frequency_cm-1": 143, "symmetry": "Bu (⊥ b)", "relative_intensity": 1, "raman_active": false, "kinetic_energy": "Cl 67%, K 27%"}, {"frequency_cm-1": 144, "symmetry": "Au (∥ b)", "relative_intensity": 1, "raman_active": false, "kinetic_energy": "Cl 79%, K 17%"}, {"frequency_cm-1": 144, "symmetry": "Ag", "relative_intensity": null, "raman_active": true, "kinetic_energy": "Cl 82%, K 16%"}, {"frequency_cm-1": 149, "symmetry": "Bg", "relative_intensity": null, "raman_active": true, "kinetic_energy": "Cl 89%"}, {"frequency_cm-1": 159, "symmetry": "Bg", "relative_intensity": null, "raman_active": true, "kinetic_energy": "Cl 89%"}, {"frequency_cm-1": 161, "symmetry": "Ag", "relative_intensity": null, "raman_active": true, "kinetic_energy": "K 64%, O 21%"}, {"frequency_cm-1": 172, "symmetry": "Bu (⊥ b)", "relative_intensity": 9, "raman_active": false, "kinetic_energy": "K 59%, O 27%"}, {"frequency_cm-1": 202, "symmetry": "Ag", "relative_intensity": null, "raman_active": true, "kinetic_energy": "O 48%, Cl 28%, S 19%"}, {"frequency_cm-1": 216, "symmetry": "Bu (⊥ b)", "relative_intensity": 6, "raman_active": false, "kinetic_energy": "O 67%, S 16%"}, {"frequency_cm-1": 222, "symmetry": "Ag", "relative_intensity": null, "raman_active": true, "kinetic_energy": "O 74%, S 16%", "motion": "turns SO₃ groups"}, {"frequency_cm-1": 223, "symmetry": "Bu (⊥ b)", "relative_intensity": 9, "raman_active": false, "kinetic_energy": "O 64%, S 19%"}, {"frequency_cm-1": 224, "symmetry": "Au (∥ b)", "relative_intensity": 0, "raman_active": false, "kinetic_energy": "O 86%", "motion": "turns SO₃ groups"}, {"frequency_cm-1": 229, "symmetry": "Bg", "relative_intensity": null, "raman_active": true, "kinetic_energy": "O 80%", "motion": "turns SO₃ groups"}, {"frequency_cm-1": 258, "symmetry": "Bu (⊥ b)", "relative_intensity": 19, "raman_active": false, "kinetic_energy": "Cl 76%, Hg 19%", "motion": "stretches Hg–Cl"}, {"frequency_cm-1": 264, "symmetry": "Ag", "relative_intensity": null, "raman_active": true, "kinetic_energy": "Cl 68%, Hg 19%", "motion": "stretches Hg–Cl"}, {"frequency_cm-1": 269, "symmetry": "Bu (⊥ b)", "relative_intensity": 6, "raman_active": false, "kinetic_energy": "Cl 93%", "motion": "stretches Hg–Cl"}, {"frequency_cm-1": 276, "symmetry": "Ag", "relative_intensity": null, "raman_active": true, "kinetic_energy": "Cl 92%", "motion": "stretches Hg–Cl"}, {"frequency_cm-1": 327, "symmetry": "Ag", "relative_intensity": null, "raman_active": true, "kinetic_energy": "Cl 78%, Hg 21%", "motion": "stretches Hg–Cl"}, {"frequency_cm-1": 331, "symmetry": "Bu (⊥ b)", "relative_intensity": 10, "raman_active": false, "kinetic_energy": "Cl 76%, Hg 21%", "motion": "stretches Hg–Cl"}, {"frequency_cm-1": 499, "symmetry": "Au (∥ b)", "relative_intensity": 2, "raman_active": false, "kinetic_energy": "O 83%, S 17%", "motion": "bends SO₃ groups"}, {"frequency_cm-1": 500, "symmetry": "Bg", "relative_intensity": null, "raman_active": true, "kinetic_energy": "O 83%, S 17%", "motion": "bends SO₃ groups"}, {"frequency_cm-1": 513, "symmetry": "Bu (⊥ b)", "relative_intensity": 4, "raman_active": false, "kinetic_energy": "O 83%, S 17%", "motion": "bends SO₃ groups"}, {"frequency_cm-1": 516, "symmetry": "Ag", "relative_intensity": null, "raman_active": true, "kinetic_energy": "O 84%, S 15%", "motion": "bends SO₃ groups"}, {"frequency_cm-1": 625, "symmetry": "Bu (⊥ b)", "relative_intensity": 75, "raman_active": false, "kinetic_energy": "S 53%, O 46%", "motion": "bends SO₃ groups"}, {"frequency_cm-1": 633, "symmetry": "Ag", "relative_intensity": null, "raman_active": true, "kinetic_energy": "S 51%, O 48%", "motion": "bends SO₃ groups"}, {"frequency_cm-1": 1001, "symmetry": "Bu (⊥ b)", "relative_intensity": 100, "raman_active": false, "kinetic_energy": "O 86%", "motion": "stretches S–O symmetrically"}, {"frequency_cm-1": 1015, "symmetry": "Ag", "relative_intensity": null, "raman_active": true, "kinetic_energy": "O 84%, S 16%", "motion": "stretches S–O symmetrically"}, {"frequency_cm-1": 1130, "symmetry": "Au (∥ b)", "relative_intensity": 81, "raman_active": false, "kinetic_energy": "O 57%, S 43%", "motion": "stretches S–O antisymmetrically"}, {"frequency_cm-1": 1140, "symmetry": "Bg", "relative_intensity": null, "raman_active": true, "kinetic_energy": "O 58%, S 42%", "motion": "stretches S–O antisymmetrically"}, {"frequency_cm-1": 1180, "symmetry": "Bu (⊥ b)", "relative_intensity": 87, "raman_active": false, "kinetic_energy": "O 59%, S 41%", "motion": "stretches S–O antisymmetrically"}, {"frequency_cm-1": 1196, "symmetry": "Ag", "relative_intensity": null, "raman_active": true, "kinetic_energy": "O 59%, S 41%", "motion": "stretches S–O antisymmetrically"}]}, "structure": {"cell": {"a": 9.612, "b": 5.997, "c": 10.253, "beta": 110.57}, "sites": [["K", "2e", 0.1014, 0.25, 0.1776], ["K", "2e", 0.628, 0.25, 0.9444], ["Hg", "2e", 0.0857, 0.25, 0.6336], ["Hg", "2e", 0.613, 0.25, 0.4723], ["O", "2e", 0.3521, 0.25, 0.9184], ["O", "4f", 0.1384, 0.0471, 0.9331], ["S", "2e", 0.1905, 0.25, 0.8823], ["Cl", "2e", 0.3382, 0.25, 0.5325], ["Cl", "2e", 0.4793, 0.25, 0.2311], ["Cl", "2e", 0.7769, 0.25, 0.7085], ["Cl", "2e", 0.9185, 0.25, 0.391]], "relaxed_in": "r²SCAN", "starting_structure": "a calculated one from the Materials Project"}, "ground_state": {"method": "r²SCAN", "program": "dft", "energy_above_hull_meV_per_atom": 36, "magnetic_order": "none"}, "notes_on_the_results": {"notes": ["The second strongest line, at 1180 cm⁻¹, is 87% as strong as the strongest, so a small error could make them change places.", "The Born charges, as means over directions and each element's atoms, are 1.31 for K, 1.95 for Hg, −1.57 for O, 2.95 for S and −1.19 for Cl. A line's dipole needn't follow from the mean Born charges, since their principal values run from 1.55 to 2.24 for Hg, from −2.83 to −0.76 for O, from 2.41 to 4.02 for S and from −2.17 to −0.61 for Cl.", "The lowest vibration at Γ, at 24i cm⁻¹, is too near zero to tell whether the crystal would distort."]}, "run_times": {"this_property": ["r²SCAN DFPT Γ-point phonons, permittivity and Born charges with their ground state (24 atoms, 16 k-points, further k-points of its own for the field's response): 86 s on 16 vCPUs (AMD EPYC)."]}}